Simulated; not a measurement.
{"formula": "SrHfSi2O7", "space_group": "P2_1/c", "property": "orbital make-up of the electronic states", "method": {"name": "r²SCAN, with Löwdin's projections of the states", "program": "our DFT code", "known_error": "In our tests on 61 crystals, our DFT code and VASP agreed within 0.05 eV on a centre and 1 point on a share nine times in ten, but another choice of orbitals often changes a share by 10 to 60% of itself, and typically moves a centre by 0.1 eV, or by 0.3 for an early metal's d and 0.7 for a metal's p."}, "notes": ["Our DFT code projects the states on free atoms' orbitals, made orthogonal by Löwdin's method, and our own script averages over energy, so counts and shares are approximate.", "A shell's centre is the mean energy of the middle 80% of its filled states, over all its element's atoms, and its marks are the means around their 10% and 90% points. Its count includes its share of the bonds, so a formally empty shell has one too.", "What a shell has below the lowest energy that is counted, as in the 2s bands of N, O and F, is left out, so its count can be short.", "Energies are from the valence-band top, and states are counted down to −12 eV. A shell may have gaps between its marks, so its centre is a mean and needn't be a level. Weight in a distant band can pull a mark far out, and the centre too.", "The shares of the highest filled and the lowest empty state are means over any states that are degenerate with them. Those within 0.3 eV can differ, since a flatter band nearby can outweigh that state.", "The empty d shell of Sr is projected on for the shares, and not for the counts.", "The d shell of Sr is wide enough to take in part of the neighbours' states, so its weight in the filled states can be too high.", "These states are calculated without spin–orbit coupling, which would split Hf 5d.", "The remaining notes are on the crystal's structure and ground state.", "The gap in r²SCAN is typically 20 to 30% too narrow, by our tests."], "caution": "Some of these results are doubtful; see the notes after them.", "values": {"filled_shells": {"Hf 5d": {"electrons_per_atom": 1.7, "centre_eV": -3.27, "lower_mark_eV": -5.3, "upper_mark_eV": -1.3}, "Si 3p": {"electrons_per_atom": 0.9, "centre_eV": -3.99, "lower_mark_eV": -5.9, "upper_mark_eV": -1.8}, "O 2p": {"electrons_per_atom": 5.1, "centre_eV": -2.35, "lower_mark_eV": -5.2, "upper_mark_eV": -0.5}}, "shares_within_0.3_eV_of_the_valence_band_top_percent": {"O 2p": 96, "Hf 5d": 1, "Sr 4d": 1, "Si 3p": 1, "the rest": 1}, "shares_within_0.3_eV_of_the_conduction_band_bottom_percent": {"Hf 5d": 5, "Sr 4d": 3, "O 2p": 3, "Si 3p": 1, "the rest": 88}, "shares_of_the_highest_filled_state_percent": {"O 2p": 97, "Sr 4d": 1, "Hf 5d": 1, "the rest": 1}, "shares_of_the_lowest_empty_state_percent": {"Sr 4d": 2, "O 2p": 1, "the rest": 96}}, "structure": {"cell": {"a": 7.765, "b": 8.045, "c": 10.056, "beta": 111.84}, "sites": [["Sr", "4e", 0.2166, 0.0198, 0.2042], ["Hf", "4e", 0.2429, 0.011, 0.7546], ["Si", "4e", 0.1762, 0.712, 0.9598], ["Si", "4e", 0.4349, 0.2476, 0.5426], ["O", "4e", 0.0252, 0.5908, 0.8487], ["O", "4e", 0.134, 0.595, 0.4059], ["O", "4e", 0.1954, 0.7038, 0.1252], ["O", "4e", 0.3093, 0.2283, 0.8755], ["O", "4e", 0.3254, 0.1363, 0.6177], ["O", "4e", 0.3693, 0.6525, 0.939], ["O", "4e", 0.4912, 0.0788, 0.1309]], "relaxed_in": "r²SCAN", "starting_structure": "a calculated one from the Open Quantum Materials Database"}, "ground_state": {"method": "r²SCAN", "program": "our DFT code", "energy_above_hull_meV_per_atom": 0, "magnetic_order": "none"}, "notes_on_the_results": {"notes": ["The rest of the states lies in shells that aren't named, such as most elements' outer s, or in no orbital, as between the atoms. At the conduction-band bottom it is so large that the named shells are a poor description. Most metals' empty p shells aren't projected on, so their neighbours' counts and shares take in part of that weight."]}, "run_times": {"this_property": ["Our DFT code, r²SCAN single point with density of states, 2 runs (44 atoms, 36 k-points, 336-point k-mesh for the density of states): 1.9 to 2.2 min each on 16 vCPUs (AMD EPYC).", "Of these, the runs added for the analysis of the shells (methods run: r²SCAN) used 35 vCPU-minutes.", "Of these, the runs added for the analysis of the band edges (methods run: r²SCAN) used 30 vCPU-minutes.", "A calculation may also rest on runs that weren't added for it."]}}